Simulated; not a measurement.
{"series": "Ions by the loss of CO from MoCp(CO)X, in the gas", "what_changes": "the ligand X", "about": "These values are gathered from the members' own records, and the series may have further members that aren't given here. A pair of members is compared in the methods that have both. The methods disagree on it if two put it in opposite orders, each by more than any stated margin, and it's otherwise too close to tell if one is within that margin. Signs are counted likewise. A percentage is null where the mean size is within the margin. Agreement between methods doesn't show that they're right.", "quantities": [{"quantity": "the threshold at 0 K of dissociative ionisation, in eV", "methods_and_checks": ["A threshold is the least energy that an electron has to bring for the parts at rest, with no barrier or resonance calculated, and a negative one means that the step gives out energy. Single points in PySCF, in a triple-zeta basis with diffuse functions (quadruple zeta for CCSD(T)), on ωB97X-D3(BJ) structures, with a shared spin–orbit shift and, unless the value is vertical, zero-point energy. A member may never have been made. Each ion has the lowest form that any start reached. Other isomers weren't searched for, and may lie lower. The check that follows covers only the members that are marked as within it. On 16 measured thresholds of dissociative ionisation (of halomethanes, three hydrides and three carbonyls), ωB97M-V is off by a mean of 0.25 eV (2.1%), which passes the limit of 3% that was set beforehand, as do its trends."], "members": [{"member": "e⁻ + MoCp(allyl)(CO) → MoCp(allyl)⁺ + CO + 2 e⁻ (X = allyl, allyl)", "note": "The methods disagree on the spin of MoCp(allyl)⁺: the doublet is lower in B2GP-PLYP-D3(BJ), by up to 0.11 eV. The relaxed MoCp(allyl)⁺ is taken as the quartet in every method. The triplet of MoCp(allyl)(CO) lies too close to its singlet to be sure of its spin.", "ωB97M-V": 7.74, "PBE0-D3(BJ)": 7.98, "r²SCAN-D4": 8.11, "B2GP-PLYP-D3(BJ)": 8.28}, {"member": "e⁻ + MoCpH(CO) → MoCpH⁺ + CO + 2 e⁻ (X = H)", "note": "CCSD(T) is unsure, since its triples move it by 0.63 eV for this value.", "ωB97M-V": 8.01, "PBE0-D3(BJ)": 8.2, "r²SCAN-D4": 8.34, "B2GP-PLYP-D3(BJ)": 8.38, "CCSD(T)": 8.26}, {"member": "e⁻ + MoCpMe(CO) → MoCpMe⁺ + CO + 2 e⁻ (X = Me)", "note": "The methods disagree on the spin of MoCpMe(CO): the singlet is lower in B2GP-PLYP-D3(BJ), by up to 0.05 eV. The relaxed MoCpMe(CO) is taken as the triplet in every method.", "ωB97M-V": 7.63, "PBE0-D3(BJ)": 7.81, "r²SCAN-D4": 8.0, "B2GP-PLYP-D3(BJ)": 7.85, "CCSD(T)": 7.77}, {"member": "e⁻ + MoCpCl(CO) → MoCpCl⁺ + CO + 2 e⁻ (X = Cl)", "ωB97M-V": 7.9, "PBE0-D3(BJ)": 8.06, "r²SCAN-D4": 8.23, "B2GP-PLYP-D3(BJ)": 8.05, "CCSD(T)": 7.96}], "agreement": {"margin": 0.05, "all methods": {"on_each_member's_sign": {"agree": 4, "disagree": 0}, "on_each_pair's_order": {"agree": 5, "disagree": 1}}, "PBE0-D3(BJ) against ωB97M-V": {"on_each_member's_sign": {"agree": 4, "disagree": 0}, "on_each_pair's_order": {"agree": 6, "disagree": 0}, "mean_difference": 0.192, "mean_absolute_difference_as_percent_of_the_mean_size": 2.5, "mean_absolute_difference_in_changes_between_members_as_percent_of_their_mean_size": 19.2}, "r²SCAN-D4 against ωB97M-V": {"on_each_member's_sign": {"agree": 4, "disagree": 0}, "on_each_pair's_order": {"agree": 6, "disagree": 0}, "mean_difference": 0.35, "mean_absolute_difference_as_percent_of_the_mean_size": 4.5, "mean_absolute_difference_in_changes_between_members_as_percent_of_their_mean_size": 12.3}, "B2GP-PLYP-D3(BJ) against ωB97M-V": {"on_each_member's_sign": {"agree": 4, "disagree": 0}, "on_each_pair's_order": {"agree": 5, "disagree": 1}, "mean_difference": 0.32, "mean_absolute_difference_as_percent_of_the_mean_size": 4.1, "mean_absolute_difference_in_changes_between_members_as_percent_of_their_mean_size": 101.5}, "CCSD(T) against ωB97M-V": {"on_each_member's_sign": {"agree": 3, "disagree": 0}, "on_each_pair's_order": {"agree": 3, "disagree": 0}, "mean_difference": 0.15, "mean_absolute_difference_as_percent_of_the_mean_size": 1.9, "mean_absolute_difference_in_changes_between_members_as_percent_of_their_mean_size": 50.0}}}, {"quantity": "the threshold at 0 K of dissociative attachment, with the electron on what remains, in eV", "methods_and_checks": ["A threshold is the least energy that an electron has to bring for the parts at rest, with no barrier or resonance calculated, and a negative one means that the step gives out energy. Single points in PySCF, in a triple-zeta basis with diffuse functions (quadruple zeta for CCSD(T)), on ωB97X-D3(BJ) structures, with a shared spin–orbit shift and, unless the value is vertical, zero-point energy. A member may never have been made. Each ion has the lowest form that any start reached. Other isomers weren't searched for, and may lie lower. Thresholds of attachment aren't checked against measurements."], "members": [{"member": "e⁻ + MoCp(allyl)(CO) → MoCp(allyl)⁻ + CO (X = allyl, allyl)", "note": "The triplet of MoCp(allyl)(CO) lies too close to its singlet to be sure of its spin. The quartet of MoCp(allyl)⁻ lies too close to its doublet to be sure of its spin.", "ωB97M-V": 1.03, "PBE0-D3(BJ)": 1.31, "r²SCAN-D4": 1.37, "B2GP-PLYP-D3(BJ)": 1.27}, {"member": "e⁻ + MoCpH(CO) → MoCpH⁻ + CO (X = H)", "note": "CCSD(T) is unsure, since its triples move it by 0.67 eV for this value.", "ωB97M-V": 0.83, "PBE0-D3(BJ)": 1.07, "r²SCAN-D4": 1.08, "B2GP-PLYP-D3(BJ)": 1.3}, {"member": "e⁻ + MoCpMe(CO) → MoCpMe⁻ + CO (X = Me)", "note": "The methods disagree on the spin of MoCpMe(CO): the singlet is lower in B2GP-PLYP-D3(BJ), by up to 0.05 eV. The relaxed MoCpMe(CO) is taken as the triplet in every method. "}, {"member": "e⁻ + MoCpCl(CO) → MoCpCl⁻ + CO (X = Cl)", "ωB97M-V": 0.34, "PBE0-D3(BJ)": 0.82, "r²SCAN-D4": 1.01, "B2GP-PLYP-D3(BJ)": 0.47, "CCSD(T)": 0.32}]}]}